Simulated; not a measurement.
{"what": "The passage of one Sc atom through monolayer 1H-WSe₂ with no defect.", "series": ["Metals through monolayer 1H-WSe₂ with no defect (the metal changes)", "Sc through openings in monolayer 1H-WSe₂ (the opening changes)", "Sc through sheets with no defect (the sheet changes)"], "method": "Plane-wave PAW DFT in our DFT code, with a smooth cutoff about 450 eV, Gaussian smearing of 0.01 eV, a dipole correction and a search for lower electronic states at each minimum and top. Structures, and every value that names no other method, are from r²SCAN+rVV10 on Γ alone, at its own lattice constant. The values of HSE06+rVV10, rev-vdW-DF2, RPBE are single points at those structures, and not their own minima or saddles. HSE06's rVV10 has our DFT code's own fitted damping. RPBE has no dispersion. Each value under energies includes the change that r²SCAN+rVV10 gave on a Γ-centred 3×3 k-mesh. The periodic cell is neutral, with one guest, and the sheet free-standing, with no substrate, metal film or field. Energies are static, with no zero-point or thermal terms, and with collinear spin and no spin–orbit coupling.", "search": "The learned potential PET-MAD-S 1.6 proposed the structures: it dropped the atom on up to ten spots of each face (or of one, where they're alike) and put it at 16 random places in the sheet, all within 2.5 Å of the cell's middle, and relaxed 9 ways through, of which 2 had their minima relaxed in DFT. The minima and tops given here were then relaxed in r²SCAN+rVV10, with every atom free and the cell fixed, the tops by a climbing elastic band. The atom was also dropped on any of the usual sites that those lacked in r²SCAN+rVV10 itself. The path is the lowest over all those hops, which may be joined through copies by symmetry. Hops that looked far lower than the highest weren't climbed. No path was tried on which the atom stays behind in place of one of the sheet's, so a lower route may exist.", "lab_check": "The barriers are unchecked, as we found no measured one for a metal's passage through a known opening. Against related measurements, mostly on supported sheets or bulk crystals, r²SCAN+rVV10 missed two of our marks. Taking a top under the free atom's energy plus 0.3 eV as passable, it gave 4 of 5 reported outcomes (3 of them inferred with DFT's help), but not the only one that was blocked, Au at bilayer silica. For K on graphene it gave a binding 46% (0.46 eV) stronger, and a height just over 7% lower, than those on graphite, against marks of 25% and 7%. It met our marks on 6 bond lengths in graphene's holes (1.2% off on average; 4 are EXAFS fits of N-doped carbon powders) and on adatoms' sites and magnetism (5 of 6 right, but not Co's site).", "known_errors": "The search can miss a lower path or minimum. A second one, with other random starts and twice the effort, moved 5 of 58 random cases' barriers by over 0.1 eV: one down by 0.4 eV (53%), and four up by 8 to 14%. Another learned potential led DFT to a barrier over 0.1 eV lower in 2 of 27 (by 4 to 5%), and to such a deeper minimum in 1 of 28 (by 7% of its binding). Cells about twice as large moved 10 barriers by 0.05 eV on average (1.5% of their mean, but 45% of the smallest), and their binding energies by up to 7%, though the cases that depend most on the k-mesh weren't among them. In 4 cases VASP, on the same structures, differed by up to 0.02 eV in the barrier (at most 8%) and up to 0.13 eV in the binding energy (29% of that one).", "definitions": "A minimum counts if the guest has pulled none of the sheet's atoms from its place, or else only where no other was found. A landing is the lowest such one that an atom dropped from that side relaxed into, which can lie within the sheet, or at which the proposed paths stopped at over 2.2 Å from the middle on that side, if the way from there has the same top. A barrier is the path's top over that landing, so it leaves out the energy to get away again afterwards. The binding energy is the free atom's and the empty sheet's, less that of the deepest minimum that counts, which needn't lie on the path. A height is over the sheet's middle plane, as that lies about the atom. The solid metal is hcp Sc.", "empty_sheet": {"cell": "W27Se54", "unstrained_lattice_constant_A": 3.299, "faces_are_alike": true, "widest_straight_channel_radius_to_the_nuclei_A": 1.9, "cell_moment_muB": {"r²SCAN+rVV10": 0.0, "HSE06+rVV10": 0.0, "rev-vdW-DF2": 0.0, "RPBE": 0.0}, "highest_filled_and_lowest_empty_level_from_the_upper_vacuum_eV": {"r²SCAN+rVV10": [-5.34, -3.64], "HSE06+rVV10": [-5.56, -3.5]}}, "free_atom_moment_muB": {"r²SCAN+rVV10": 1.0, "HSE06+rVV10": 1.0, "rev-vdW-DF2": 1.0, "RPBE": 1.0}, "outcome": "In r²SCAN+rVV10 the cell's moment is 3 μB at the upper landing and 1 at the top, so the barrier assumes that the spin changes freely on the way.", "energies": {"barrier_from_above_eV": {"r²SCAN+rVV10": 1.58, "HSE06+rVV10": 1.42, "rev-vdW-DF2": 1.62, "RPBE": 1.77}, "binding_energy_eV": {"r²SCAN+rVV10": 1.58, "HSE06+rVV10": 1.18, "rev-vdW-DF2": 1.49, "RPBE": 0.91}, "top_over_the_free_atom_eV": {"r²SCAN+rVV10": 0.0, "HSE06+rVV10": 0.23, "rev-vdW-DF2": 0.13, "RPBE": 0.86}, "deepest_minimum_over_the_solid_metal_eV": {"r²SCAN+rVV10": 2.62}, "top_over_the_solid_metal_eV": {"r²SCAN+rVV10": 4.19}}, "agreement": {"barrier_from_above": "The 4 functionals span 0.35 eV (22% of r²SCAN+rVV10's value), and agree on the sign.", "binding_energy": "The 4 functionals span 0.67 eV (42% of r²SCAN+rVV10's value), and agree on the sign.", "top_over_the_free_atom": "The 4 functionals span 0.86 eV, and agree on the sign."}, "rates": {"about": "log₁₀ of the passages a second of an atom at the upper landing, by Arrhenius's law with an assumed, and not calculated, attempt frequency of 10¹³ per second. It leaves out getting away on the far side, and the atom's leaving by easier ways.", "at_100_C": {"r²SCAN+rVV10": -8.3, "HSE06+rVV10": -6.2, "rev-vdW-DF2": -8.9, "RPBE": -10.9, "spread_in_decades": 4.7}, "at_400_C": {"r²SCAN+rVV10": 1.2, "HSE06+rVV10": 2.4, "rev-vdW-DF2": 0.9, "RPBE": -0.3, "spread_in_decades": 2.6}}, "landing_from_above": {"height_A": 3.51, "nearest_neighbours_A": {"Se": [2.68, 2.68, 2.68], "W": [3.51]}, "guest_hirshfeld_moment_muB": 1.66, "guest_bader_charge_e": 0.91, "largest_move_of_a_sheet_atom_A": 0.05, "cell_moment_muB": {"r²SCAN+rVV10": 3.0, "HSE06+rVV10": 3.0, "rev-vdW-DF2": 3.0, "RPBE": 3.0}, "highest_filled_and_lowest_empty_level_from_the_upper_vacuum_eV": {"r²SCAN+rVV10": [-3.72, -3.42], "HSE06+rVV10": [-3.79, -3.28]}}, "top_of_the_path": {"height_A": 2.07, "nearest_neighbours_A": {"Se": [2.39, 2.49, 2.5], "W": [2.71]}, "guest_hirshfeld_moment_muB": 0.15, "guest_bader_charge_e": 1.57, "sheet_bonds_opened": ["Se–W from 2.53 to 4.42 Å"], "largest_move_of_a_sheet_atom_A": 1.07, "cell_moment_muB": {"r²SCAN+rVV10": 1.0, "HSE06+rVV10": 1.0, "rev-vdW-DF2": 1.0, "RPBE": 1.0}, "highest_filled_and_lowest_empty_level_from_the_upper_vacuum_eV": {"r²SCAN+rVV10": [-4.66, -4.22], "HSE06+rVV10": [-4.87, -4.06]}, "energy_of_bending_the_sheet_alone_eV": 6.16}, "path": {"about": "From above to below, in r²SCAN+rVV10, without the finer mesh. Energies count from the landing from above, and the images' include the smearing's entropy.", "steps": [{"minimum_eV": 0.0, "height_A": 3.51, "nearest_neighbours_A": {"Se": [2.68, 2.68, 2.68], "W": [3.51]}}, {"hop": "climbed", "top_eV": 1.5, "images_height_A": [3.51, 3.09, 2.81, 2.4, 2.07, 1.37], "images_eV": [0.0, 0.44, 0.43, 0.8, 1.5, 1.21], "images_cell_moment_muB": [3.0, 1.0, 1.0, 1.0, 1.0, 1.0]}, {"minimum_eV": 1.21, "height_A": 1.37, "nearest_neighbours_A": {"Se": [2.37, 2.55, 2.56, 2.66], "W": [2.62, 3.12, 3.13]}}, {"hop": "climbed", "top_eV": 1.34, "images_height_A": [1.37, 1.0, 0.61, 0.25, -0.0], "images_eV": [1.21, 1.34, 1.19, 0.92, 0.81], "images_cell_moment_muB": [1.0, 1.0, 1.0, 1.0, 1.0]}, {"minimum_eV": 0.81, "height_A": -0.0, "nearest_neighbours_A": {"Se": [2.45, 2.45, 2.95, 2.95, 2.95, 2.95], "W": [2.46, 2.9, 2.9, 3.43, 3.43]}}, {"hop": "a copy of another by symmetry", "top_eV": 1.34, "images_height_A": [0.0, -0.25, -0.61, -1.0, -1.37], "images_eV": [0.81, 0.92, 1.19, 1.34, 1.21], "images_cell_moment_muB": [1.0, 1.0, 1.0, 1.0, 1.0]}, {"minimum_eV": 1.21, "height_A": -1.37, "nearest_neighbours_A": {"Se": [2.37, 2.55, 2.56, 2.66], "W": [2.62, 3.12, 3.13]}}, {"hop": "a copy of another by symmetry", "top_eV": 1.5, "images_height_A": [-1.37, -2.07, -2.4, -2.81, -3.09, -3.51], "images_eV": [1.21, 1.5, 0.8, 0.43, 0.44, 0.0], "images_cell_moment_muB": [1.0, 1.0, 1.0, 1.0, 1.0, 3.0]}, {"minimum_eV": 0.0, "height_A": -3.51, "nearest_neighbours_A": {"Se": [2.68, 2.68, 2.68], "W": [3.51]}}], "higher_paths_tops_eV": [2.23]}, "structures": {"about": "Cartesian positions in Å, from r²SCAN+rVV10, of the guest and of 24 of the sheet's atoms about its way.", "cell": [[14.846, 8.572, 0.0], [-14.846, 8.572, 0.0], [0.0, 0.0, 17.0]], "empty": ["W 4.95 -0.95 0.00", "W 3.30 1.90 0.00", "Se 4.95 0.95 1.67", "Se 4.95 0.95 -1.67", "W 0.00 1.90 0.00", "Se 1.65 0.95 1.67", "Se 1.65 0.95 -1.67", "Se 0.00 3.81 1.67", "Se 0.00 3.81 -1.67", "W 0.00 -3.81 0.00", "Se 1.65 -4.76 1.67", "Se 1.65 -4.76 -1.67", "W -1.65 -0.95 0.00", "Se 0.00 -1.90 1.67", "Se 0.00 -1.90 -1.67", "W 3.30 -3.81 0.00", "W 1.65 -0.95 0.00", "Se 3.30 -1.90 1.67", "Se 3.30 -1.90 -1.67", "Se -3.30 -1.90 1.67", "Se -3.30 -1.90 -1.67", "W -3.30 1.90 0.00", "Se -1.65 0.95 1.67", "Se -1.65 0.95 -1.67"], "landing_from_above": ["Sc 1.65 -0.95 3.55", "W 4.96 -0.94 0.00", "W 3.32 1.91 0.00", "Se 4.96 0.96 1.68", "Se 4.95 0.95 -1.67", "W -0.02 1.91 0.00", "Se 1.65 0.99 1.70", "Se 1.65 0.94 -1.64", "Se -0.01 3.82 1.67", "Se 0.00 3.81 -1.67", "W 0.01 -3.83 0.00", "Se 1.65 -4.77 1.68", "Se 1.65 -4.77 -1.67", "W -1.66 -0.94 0.00", "Se -0.03 -1.92 1.70", "Se 0.01 -1.90 -1.64", "W 3.29 -3.83 0.00", "W 1.65 -0.95 0.04", "Se 3.33 -1.92 1.70", "Se 3.29 -1.90 -1.64", "Se -3.31 -1.90 1.67", "Se -3.30 -1.90 -1.67", "W -3.30 1.91 0.00", "Se -1.66 0.96 1.68", "Se -1.65 0.95 -1.67"], "top_of_the_path": ["Sc 1.35 -1.12 2.26", "W 5.11 -1.12 -0.09", "W 3.24 2.13 -0.09", "Se 4.90 0.92 1.49", "Se 4.88 0.91 -1.70", "W -0.08 2.01 0.05", "Se 1.67 1.30 1.75", "Se 1.56 1.15 -1.75", "Se -0.02 3.94 1.66", "Se -0.04 3.84 -1.68", "W -0.05 -3.90 0.30", "Se 1.70 -4.85 1.80", "Se 1.56 -4.71 -1.52", "W -1.75 -0.95 0.30", "Se -0.71 -2.32 2.35", "Se 0.30 -1.73 -0.89", "W 3.35 -3.93 0.05", "W 2.47 -0.48 -0.12", "Se 3.61 -2.06 1.75", "Se 3.43 -2.08 -1.75", "Se -3.54 -1.95 1.77", "Se -3.22 -1.90 -1.54", "W -3.31 1.90 0.04", "Se -1.70 1.04 1.80", "Se -1.64 0.85 -1.52"]}, "run_times": ["relaxation with r²SCAN+rVV10 in our DFT code (3 atoms): 8 s on 8 vCPUs (AMD EPYC).", "starting structures, relaxed by the learned potential PET-MAD-S 1.6 (81 atoms): 38 s on 4 vCPUs (AMD EPYC).", "r²SCAN+rVV10 relaxations in our DFT code, with searches for lower electronic states, 12 runs (81 to 82 atoms): 138 to 902 s each on 16 vCPUs (AMD EPYC, Intel Xeon).", "a search for resting places and paths, by the learned potential PET-MAD-S 1.6 (82 atoms): 1,776 s on 8 vCPUs (AMD EPYC).", "r²SCAN+rVV10 climbing elastic band in our DFT code, with a search for lower electronic states at its top, 6 runs (82 atoms): 1,028 to 3,421 s each on 16 vCPUs (AMD EPYC, Intel Xeon).", "single points in our DFT code, with searches for lower electronic states, by r²SCAN+rVV10, rev-vdW-DF2, RPBE, 4 runs (1 to 82 atoms): 42 to 827 s each on 16 vCPUs (AMD EPYC).", "HSE06+rVV10 single point in our DFT code, started from r²SCAN+rVV10's, with searches for lower electronic states, 3 runs (1 to 82 atoms): 17 to 52 s each on one H200.", "single points in our DFT code, with searches for lower electronic states, by r²SCAN+rVV10 (81 atoms): 597 s on 16 vCPUs (Intel Xeon).", "HSE06+rVV10 single point in our DFT code, started from r²SCAN+rVV10's, with searches for lower electronic states (81 atoms): 42 s on one H100.", "r²SCAN+rVV10 relaxation of the solid metal in our DFT code (2 atoms): 19 s on 8 vCPUs (AMD EPYC)."]}